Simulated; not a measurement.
{"formula": "Sr2Au15Sb2", "space_group": "R-3m", "property": "Mössbauer parameters", "of": {"nucleus": "197Au"}, "method": {"name": "r²SCAN", "program": "dft", "known_error": "Those of linear gold(I) were 11 to 38% too small, and those of square-planar gold(III) up to 1.9 mm/s off, most of all where the measured one is near zero."}, "notes": ["Spin–orbit coupling is left out, which can move the gradients at and beside Au and Sb. In our tests it moved some heavy elements' by next to nothing, and Bi's in Bi₂Se₃ by over half."], "structure": {"cell": {"a": 9.901, "c": 13.902}, "sites": [["Sr", "6c", 0, 0, 0.3513], ["Au", "9d", 0.5, 0, 0.5], ["Au", "18f", 0.3343, 0, 0], ["Au", "18h", 0.1628, 0.8372, 0.4996], ["Sb", "6c", 0, 0, 0.1032]], "relaxed_in": "r²SCAN", "starting_structure": "a calculated one from the Alexandria database"}, "values": {"sites": {"Au1": {"isomer_shift_mm_per_s": null, "quadrupole_splitting_mm_per_s": -1.61, "Vzz_1e21_V_per_m2": -14.5, "asymmetry": 0.54, "Vzz_axis": "at right angles to c"}, "Au2": {"isomer_shift_mm_per_s": null, "quadrupole_splitting_mm_per_s": -2.51, "Vzz_1e21_V_per_m2": -23.3, "asymmetry": 0.31, "Vzz_axis": "along c"}, "Au3": {"isomer_shift_mm_per_s": null, "quadrupole_splitting_mm_per_s": -2.06, "Vzz_1e21_V_per_m2": -17.8, "asymmetry": 0.77, "Vzz_axis": "at right angles to c"}}}, "ground_state": {"method": "r²SCAN", "program": "dft", "energy_above_hull_meV_per_atom": 39, "magnetic_order": "none"}, "notes_on_the_results": {"notes": ["The parameters are for atoms at rest. Velocities are for the γ ray of 77.3 keV. The splitting has the sign of eQVzz, for the ground level's tabulated quadrupole moment Q of +547 mb (Stone, IAEA, INDC(NDS)-0833, 2021). A site's number counts its element's sites in the structure's order.", "At Au1 the isomer shift comes out as −0.10 mm/s.", "At Au2 the isomer shift comes out as +1.39 mm/s.", "At Au3 the isomer shift comes out as +0.58 mm/s.", "By Löwdin's projections in the DFT code, Au1's d orbitals hold 9.72 electrons, and dxy + dx²−y² − (dxz + dyz)/2 − dz² is −0.01, with z along the axis of Vzz; Au2's d orbitals hold 9.77 electrons, and dxy + dx²−y² − (dxz + dyz)/2 − dz² is +0.04, with z along the axis of Vzz; Au3's d orbitals hold 9.72 electrons, and dxy + dx²−y² − (dxz + dyz)/2 − dz² is +0.01, with z along the axis of Vzz. These counts move charge from anions to cations, so they compare only between sites with like neighbours, and to about 0.03 electron. A positive imbalance makes Vzz more positive, but uneven p orbitals, which aren't counted, often outweigh it.", "The isomer shift is against a source in Pt, from the density at the nucleus by a straight line that is fitted to the measured shifts of 12 sites. It misses those by nearly a fifth of their range, so the shift isn't given as a value."]}, "run_times": {"this_property": ["r²SCAN single point with electric field gradients (19 atoms, 9×9×9 k-mesh): 41 s on 16 vCPUs (Intel Xeon).", "r²SCAN single point with electric field gradients on a coarser k-mesh as a check (19 atoms, 256 k-points): 77 s on 4 vCPUs (Intel Xeon).", "r²SCAN single point (19 atoms, 256 k-points): 13 s on 16 vCPUs (AMD EPYC).", "Together these used 20 vCPU-minutes."]}}